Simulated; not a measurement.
{"formula": "CsMnSe2", "space_group": "C2/c", "property": "magnetic ordering temperature, exchange couplings and magnons", "method": {"name": "r²SCAN linear response, with a classical Monte Carlo", "program": "The DFT code and UppASD 6.0.2", "known_error": "On insulators it came within a fifth of the measured ordering temperature for 10 of 16 in our first test, but within a quarter for only 3 of 11 in a second, where it gave 0.5 to 5 times the measured one."}, "notes": ["The spins are turned slightly, with all the electrons free to relax, and the energy is mapped on E = −Σ J e·e over pairs of unit vectors, so a positive J favours parallel spins.", "The response is on a k-mesh of 72 points, with 172 empty bands and a smearing of 0.05 eV.", "The Curie–Weiss temperature is much rougher than an ordering temperature, and can have the wrong sign where couplings compete.", "A coupling's neighbours are the number of such pairs that an atom of its first site has, on average.", "With the same couplings, quantum spins S would have mean-field and Curie–Weiss temperatures (S + 1)/S times as large as these classical ones.", "For Cr, Mn, Fe and Ni, r²SCAN's couplings are about 1.1 to 1.7 times too strong (judging by Alaei et al., arXiv:2504.15764). Classical spins order too low, which partly hides that in the temperature.", "The remaining notes are on the crystal's structure and ground state.", "Without a U, the gap in r²SCAN+rVV10 of a compound with moments on an open d shell can be several times too narrow.", "r²SCAN+rVV10 can choose the wrong magnetic order, or give one to a crystal that really has none."], "caution": "Some of these results are doubtful; see the notes after them.", "structure": {"cell": {"a": 6.889, "b": 13.357, "c": 6.249, "beta": 116.54}, "sites": [["Cs", "4e", 0, 0.1426, 0.25], ["Mn", "4e", 0, 0.5006, 0.25], ["Se", "8f", 0.149, 0.3829, 0.0751]], "relaxed_in": "r²SCAN+rVV10", "starting_structure": "a calculated one from the Alexandria database"}, "values": {"neel_temperature_K": null, "mean_field_temperature_K": 759, "curie_weiss_temperature_K": -881, "model_keeps_the_order": true, "magnon_bandwidth_meV": 96, "fastest_magnon_speed_km_per_s": 45, "mean_spins_with_what_they_induce_μB": {"Mn": 3.73}, "chief_couplings": [{"pair": "Mn–Mn", "distance_Å": 3.12, "neighbours": 2, "spins": "opposed", "J_meV": -107.3}, {"pair": "Mn–Mn", "distance_Å": 6.25, "neighbours": 2, "spins": "parallel", "J_meV": -10.1}, {"pair": "Mn–Mn", "distance_Å": 7.51, "neighbours": 4, "spins": "half opposed", "J_meV": 0.8}, {"pair": "Mn–Mn", "distance_Å": 7.51, "neighbours": 2, "spins": "half opposed", "J_meV": 0.4}]}, "ground_state": {"method": "r²SCAN+rVV10", "program": "dft", "energy_above_hull_meV_per_atom": 63, "magnetic_order": "antiferromagnetic"}, "notes_on_the_results": {"notes": ["With all its spins parallel, the crystal lies 87 meV per spin above this order in r²SCAN+rVV10, which is far less than in the model. So its spins don't follow the model, and none of these values can be relied on.", "In this calculation it is an insulator, with a gap of 0.49 eV. That is judged on a k-mesh, between whose points so narrow a gap may close.", "All of one atom's couplings add up to: Mn +196 meV. In such a sum each counts as positive where it favours this order. The model fades them out between 7 and 14 Å, and each sum is of the faded ones, though the chief couplings are given whole. In the model, parallel spins lie 212 meV per spin above this order, with the structure held.", "This order isn't quite stable in the model, but cooling it in UppASD finds nothing that is lower by a thousandth of its energy.", "In a classical Monte Carlo (UppASD) it orders at 46 K, against 759 K in mean field. Many other orders have almost the same energy, and the order in which the simulated sample began may only be frozen in, so the Monte Carlo's figure is an upper bound.", "The magnons are from linear spin-wave theory without anisotropy. The long waves' speed in the slowest direction couldn't be settled.", "The remaining notes are on the crystal's structure and ground state.", "The crystal's relaxation moved far from the starting structure."]}, "run_times": {"this_property": ["r²SCAN single point (16 atoms, 32 k-points, spin-polarised, light settings): 15 s on 16 vCPUs (Intel Xeon).", "r²SCAN single point with exchange couplings (16 atoms, 72 k-points, spin-polarised): 32 min on 16 vCPUs (Intel Xeon).", "UppASD, classical Heisenberg Monte Carlo temperature scan with the model's ground state and spin waves (4 spins and 196 couplings per cell, supercells of some thousands of spins): 26 s on 16 vCPUs (AMD EPYC).", "Together these used 8.7 vCPU-hours."]}}